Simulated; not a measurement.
{"series": "Ru(CH3)Cl(CO)3* → RuCl(CO)3* + CH3*, on the clean faces of conductors", "what_changes": "the face", "about": "These values are gathered from the members' own records, and the series may have further members that aren't given here. A pair of members is compared in the methods that have both. The methods disagree on it if two put it in opposite orders, each by more than any stated margin, and it's otherwise too close to tell if one is within that margin. Signs are counted likewise. A percentage is null where the mean size is within the margin. Agreement between methods doesn't show that they're right.", "quantities": [{"quantity": "the reaction's energy, in eV", "methods_and_checks": ["Plane-wave PAW DFT. rev-vdW-DF2 made the structures and vibrations, from starts that learned potentials proposed, and r²SCAN+rVV10, optB88-vdW and RPBE are single points on those structures. optB88-vdW is close kin to rev-vdW-DF2, so their agreement shows little, and RPBE has no dispersion, so it binds large fragments too weakly. A star marks what is adsorbed. Each fragment is alone in its cell on a clean face, where a film that grows is crowded and rough. Energies are electronic, with no zero-point energy unless they say so. Against 9 binding energies of H, O and small molecules on Ru, Rh and Ir, derived from measurements, the mean absolute error was 0.33 eV (29% of the mean size) in rev-vdW-DF2, 0.49 (43%) in r²SCAN+rVV10, 0.33 (29%) in optB88-vdW and 0.29 (25%) in RPBE. In rev-vdW-DF2, all of them were too strong. RPBE's error is mostly that of NH₃ and two alkanes, which it binds too weakly or not at all. In rev-vdW-DF2, 7 differences between them of over 0.2 eV (0.61 on average) were 25% off, and 100% had the right sign. So rev-vdW-DF2 missed our pass mark (0.2 eV and 25%, with differences under 50% off and 85% right in sign). Trends between faces are barely tested. No measured case had a halogen, a precursor or a large ligand, or was on Mo or a compound. In all 26 whole reactions that were checked against tabulated enthalpies (of metal halides, carbonyls and RuO₄), all four methods put the way from the gaseous precursor to the film too far uphill, by a mean 1.6 to 1.9 eV a molecule (47% to 57% of the mean size). Their spread doesn't show this error, and how it's shared among the steps is unknown."], "members": [{"member": "Ru(0001)", "note": "Ru(CH3)Cl(CO)3* has a ligand that touches its Ru only by another atom than the usual C, which is 2.68 Å away. RuCl(CO)3* has a ligand that touches its Ru only by another atom than the usual C, which is 2.65 Å away.", "rev-vdW-DF2": -0.84, "r²SCAN+rVV10": -0.96, "optB88-vdW": -0.7, "RPBE": -0.63}, {"member": "RuAl(100)", "rev-vdW-DF2": -0.93, "r²SCAN+rVV10": -0.87, "optB88-vdW": -0.85, "RPBE": -0.8}, {"member": "RuAl(110)", "rev-vdW-DF2": -0.1, "r²SCAN+rVV10": -0.16, "optB88-vdW": -0.01, "RPBE": 0.04}], "agreement": {"margin": 0.05, "all methods but RPBE": {"on_each_member's_sign": {"agree": 2, "disagree": 0, "too_close_to_tell": 1}, "on_each_pair's_order": {"agree": 2, "disagree": 1}}, "all methods": {"on_each_member's_sign": {"agree": 2, "disagree": 0, "too_close_to_tell": 1}, "on_each_pair's_order": {"agree": 2, "disagree": 1}}, "r²SCAN+rVV10 against rev-vdW-DF2": {"on_each_member's_sign": {"agree": 3, "disagree": 0}, "on_each_pair's_order": {"agree": 2, "disagree": 1}, "mean_difference": -0.04, "mean_absolute_difference_as_percent_of_the_mean_size": 12.8, "mean_absolute_difference_in_changes_between_members_as_percent_of_their_mean_size": 21.7}, "optB88-vdW against rev-vdW-DF2": {"on_each_member's_sign": {"agree": 2, "disagree": 0, "too_close_to_tell": 1}, "on_each_pair's_order": {"agree": 3, "disagree": 0}, "mean_difference": 0.103, "mean_absolute_difference_as_percent_of_the_mean_size": 16.6, "mean_absolute_difference_in_changes_between_members_as_percent_of_their_mean_size": 7.2}, "RPBE against rev-vdW-DF2": {"on_each_member's_sign": {"agree": 2, "disagree": 0, "too_close_to_tell": 1}, "on_each_pair's_order": {"agree": 3, "disagree": 0}, "mean_difference": 0.16, "mean_absolute_difference_as_percent_of_the_mean_size": 25.7, "mean_absolute_difference_in_changes_between_members_as_percent_of_their_mean_size": 9.6}}}, {"quantity": "the barrier, as the rise from the reactants to the highest of them, the top and the products, in eV", "methods_and_checks": ["Plane-wave PAW DFT. rev-vdW-DF2 made the structures and vibrations, from starts that learned potentials proposed, and r²SCAN+rVV10, optB88-vdW and RPBE are single points on those structures. optB88-vdW is close kin to rev-vdW-DF2, so their agreement shows little, and RPBE has no dispersion, so it binds large fragments too weakly. A star marks what is adsorbed. Each fragment is alone in its cell on a clean face, where a film that grows is crowded and rough. Energies are electronic, with no zero-point energy unless they say so. Against 15 barriers of small molecules on Ru, Rh, Ir and NiAl, derived from measurements (three are those of functionals that match molecular beams, one of them RPBE), the mean absolute error was 0.41 eV (46% of the mean size) in rev-vdW-DF2, 0.50 (55%) in r²SCAN+rVV10, 0.35 (39%) in optB88-vdW and 0.16 (18%) in RPBE. On average rev-vdW-DF2 put the 7 from the gas 0.56 eV (77%) too low, the 5 splittings on the surface 0.29 eV (31%) too low and the 3 recombinations 0.28 eV (22%) too high. In rev-vdW-DF2, 29 differences between them of over 0.2 eV (0.87 on average) were 58% off, and 86% had the right sign. So rev-vdW-DF2 missed our pass mark (0.2 eV and 25%, with differences under 50% off and 85% right in sign). RPBE met it. Trends between faces are barely tested. No measured case had a halogen, a precursor or a large ligand, or was on Mo or a silicide. In all 26 whole reactions that were checked against tabulated enthalpies (of metal halides, carbonyls and RuO₄), all four methods put the way from the gaseous precursor to the film too far uphill, by a mean 1.6 to 1.9 eV a molecule (47% to 57% of the mean size). Their spread doesn't show this error, and how it's shared among the steps is unknown."], "members": [{"member": "Ru(0001)", "note": "On the lowest proposed path DFT found no saddle, and its start relaxed straight to the products. Ru(CH3)Cl(CO)3* has a ligand that touches its Ru only by another atom than the usual C, which is 2.68 Å away. RuCl(CO)3* has a ligand that touches its Ru only by another atom than the usual C, which is 2.65 Å away. ", "r²SCAN+rVV10": 0.22, "optB88-vdW": 0.32}, {"member": "RuAl(100)", "note": "On the lowest proposed path DFT found no saddle, and its start relaxed straight to the products. ", "rev-vdW-DF2": 0.28, "r²SCAN+rVV10": 0.33, "optB88-vdW": 0.29, "RPBE": 0.29}, {"member": "RuAl(110)", "rev-vdW-DF2": 1.13, "r²SCAN+rVV10": 1.2, "optB88-vdW": 1.14, "RPBE": 0.99}]}]}